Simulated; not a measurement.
{"formula": "Cu2CdSnTe3S", "space_group": "Cm", "property": "point defect", "of": {"defect": "Sn vacancy"}, "method": {"name": "HSE06 supercell at one k-point, with the atoms held where r²SCAN+rVV10 left them after a search in PBEsol, and corrected for its size", "program": "VASP 6.6.1, with our DFT code for the band gap and the permittivities, and pydefect 0.10.1 for the correction"}, "notes": ["The remaining notes are on the crystal's structure and ground state.", "The ground state's two gaps alone don't show whether spin–orbit coupling has inverted the bands.", "r²SCAN+rVV10 puts Cu's and Ag's filled d levels too high, so such a compound's gap is typically 0.6 to 1.1 eV too narrow, and can close."], "caution": "Some of these results are doubtful; see the notes after them.", "structure": {"cell": {"a": 8.544, "b": 8.569, "c": 7.3, "beta": 125.2}, "sites": [["Cu", "4b", 0, 0.2241, 0], ["Cd", "2a", 0.4687, 0, 0.4588], ["Sn", "2a", 0.0053, 0, 0.4693], ["Te", "2a", 0.6062, 0, 0.1873], ["Te", "4b", 0.1336, 0.25, 0.763], ["S", "2a", 0.101, 0, 0.2046]], "relaxed_in": "r²SCAN+rVV10", "starting_structure": "a calculated one from the Open Quantum Materials Database"}, "values": {"host_band_gap_eV": 0.73}, "ground_state": {"method": "r²SCAN+rVV10", "program": "our DFT code", "energy_above_hull_meV_per_atom": 32, "magnetic_order": "none"}, "notes_on_the_results": {"notes": ["Charges from +2 to −4 were calculated, in a supercell of 48 atoms whose images lie 11.3 Å apart. There, at one mean-value k-point, away from Γ, VASP relaxed 41 defect structures with PBEsol, and then, with r²SCAN+rVV10, the best at each charge that the defect held. A relaxation stops, often at its first step in the second functional, once it is predicted to gain under 4 meV more in the first or 8 meV in the second, and that gain is counted. One that runs out of steps may have up to 50 meV left. The size correction (after Kumagai and Oba) uses a static permittivity of 12.5 to 14.3 by axis, from our DFT code's perturbation theory with r²SCAN. That functional gives this crystal a direct gap of only 0.22 eV, so the permittivity is a rough one, from a coarse k-mesh that avoids the points of high symmetry.", "VASP then ran HSE06 on six of the defect's structures and on the perfect cell, with the atoms held. Those are the states that were stable in r²SCAN or might become so, and the hybrid hasn't tested any other charge. The valence-band top is the perfect cell's highest level, moved by r²SCAN's step from its k-point to the true top, and the gap of 0.7 eV is HSE06's by our DFT code. These values leave out spin–orbit coupling, which narrows the ground state's gap by 0.08 eV.", "As the Fermi level rises through the gap, the defect's charge goes from +2 to +1, then −1. (+2/+1) lies 0.20 eV above the valence-band top and 0.52 eV below the conduction-band bottom. (+1/−1) lies 0.35 eV above the valence-band top and 0.37 eV below the conduction-band bottom. It takes more than one electron at once (negative U), and there the charge 0 lies 0.23 eV higher.", "Counting from the valence-band top, the study from r²SCAN+rVV10's energies, in the same gap, has (+2/−1) unsettled at 0.18 eV; (−1/−2) at 0.65 eV. Not all of that study's levels are settled.", "At a charge of −1, with one unpaired electron and 41% of the atoms' spin on one Te, one Te atom nearby moves 1.0 Å towards the site, and then has 1 Cu at 2.56 Å, 1 Cd at 2.81 Å and 1 Te at 2.91 Å, while one other Te atom moves 0.7 Å towards the site. At a charge of +1, with one unpaired electron and 47% of the atoms' spin on one S and one Te, one Te atom nearby moves 2.9 Å, into the empty site, and then has 1 S at 2.70 Å and 2 Te at 2.84 Å. At a charge of +2, one Te atom nearby moves 2.6 Å, into the empty site, and then has 1 S at 2.57 Å and 2 Te at 2.82 Å.", "At a charge of −2 at least one starting structure didn't settle, or rearranged the whole cell, and is left out. At a charge of −2 or above, the vacancy's holes can bond the anions around it in many ways. So further starting structures brought those anions together, or moved one towards the empty site. The most promising new structures, if any, were also relaxed in r²SCAN+rVV10, and count where it finds them clearly lower. A still lower one isn't ruled out. That near the valence-band top, and at so high a charge, (+2/+1) may not lie in the gap at all, given the error of the correction for the cell's size.", "At a charge of +1 and +2 it has in effect become Te on Sn's site beside a vacancy of Te. No barrier to that change was calculated, so a plain vacancy may persist, with other levels. Only the nearest neighbours are listed, so longer bonds may be left out."], "on_the_method": {"known_error": "This sort of defect wasn't checked systematically, but donors' levels deeper than 0.1 eV were 0.3 eV from measured ones on average, and anion vacancies' 0.5 eV."}}, "run_times": {"this_property": ["Our DFT code, r²SCAN single point, 2 runs (8 atoms): 8 s (45 k-points) and 16 s (180 k-points) on 4 vCPUs (AMD EPYC).", "Our DFT code, r²SCAN single point with band energies (8 atoms, 5×5×5 k-mesh, bands at 172 k-points): 20 s on 16 vCPUs (AMD EPYC).", "Our DFT code, r²SCAN single point with band energies, 2 runs (8 atoms, 5×5×5 k-mesh): 13 s (bands at 10 k-points) and 15 s (bands at 15 k-points) on 4 vCPUs (AMD EPYC).", "Our DFT code, HSE06 single point with band energies, 2 runs (8 atoms, 75 k-points): 96 s (bands at 5 k-points) and 2.2 min (bands at 3 k-points) on 16 vCPUs.", "Our DFT code, HSE06 single point (8 atoms, 75 k-points): 1.9 min on 16 vCPUs (Intel Xeon).", "Our DFT code, r²SCAN single point with band energies (8 atoms, 100 k-points, bands at 4 k-points): 23 s on 4 vCPUs (Intel Xeon 6975P-C).", "Our DFT code, r²SCAN DFPT permittivity and Born charges with their ground state (8 atoms, 45 k-points): 7.6 min on 4 vCPUs (AMD EPYC 9R45).", "Our DFT code, r²SCAN DFPT Γ-point phonons with their ground state (8 atoms, 45 k-points): 41 min on 4 vCPUs (Intel Xeon 6975P-C).", "pydefect, finite-size charge corrections, 41 runs: 2 to 4 s each on 4 vCPUs, summing to 96 s.", "Its runs, timed or not, include those on the perfect crystal, and the semilocal search for the defect's structures."]}}